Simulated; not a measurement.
{"formula": "HfZrO4", "space_group": "Cmmm", "property": "a dopant's or impurity's charge states, levels and formation energy", "of": {"defect": "Ag on Zr's site"}, "series": ["Guests on Zr's site in HfZrO4 (Cmmm)", "Ag on Zr's site in different crystals"], "results": {"r²SCAN": {"method": {"name": "r²SCAN supercell at one k-point, searched from several starting structures in PBEsol, corrected for its size, and set against HSE06's band edges, with the energies of the states that are stable or nearly so from a larger supercell of 144 atoms", "program": "VASP 6.6.1 for the supercells and the alignment of the band edges, and our DFT code for the host's permittivities, gap in HSE06 and competing phases, with our own scripts for the search, the relaxations and the size correction", "known_error": "As it's run here, against 33 measured levels of 4d and 5d metals on a site (21 in Si or Ge), this method was 0.18 eV off on average, or 14% of the gap (35% at worst), and mostly too high, where guessing mid-gap is 26% off. Any that it didn't find in the gap (5) count as at its edge. That passed our mark. The tests of the method as it's run here weren't blind: the calculation, and our rules for which values count, were refined after results on those cases had been seen, though nothing was fitted to them. Formation energies were checked only for 8 interstitial 3d metals in Si, and were 0.43 eV (16%) from measured ones on average, and mostly too low.", "formation_energies": "They are VASP's, all raised by 0.04 eV, which is our DFT code's difference from it on single points at a charge of −2, each with its own elements. That is because VASP's PAW files here are lighter. At a charge of +1 the shifted energy still lies about 0.17 eV above our DFT code's."}, "values": {"host_band_gap_in_HSE06_eV": 5.3, "stable_charges": [1, 0, -1, -2, -3], "transition_levels": [{"charges": "+1/0", "above_valence_band_eV": 0.96, "below_conduction_band_eV": 4.34}, {"charges": "0/-1", "above_valence_band_eV": 1.19, "below_conduction_band_eV": 4.11}, {"charges": "-1/-2", "above_valence_band_eV": 2.02, "below_conduction_band_eV": 3.28}, {"charges": "-2/-3", "above_valence_band_eV": 2.69, "below_conduction_band_eV": 2.6}], "formation_energy_with_fermi_level_at_valence_band_top_eV": {"+1": 2.86, "0": 3.82, "-1": 5.01, "-2": 7.03, "-3": 9.72}, "formation_energy_with_fermi_level_in_mid_gap_eV": 1.73, "growth_for_these_energies": {"favours_the_defect": "most", "chemical_potentials_from_elements_at_0_K_eV": {"Ag": 0.0, "Zr": -9.04}, "in_equilibrium_with": ["the phases into which the crystal would decompose, in its place", "elemental Ag", "O₂ gas at 1000 K and 1 bar", "solid ZrO₂ from the Materials Project"]}, "unpaired_electrons": {"+1": 0, "0": 1, "-1": 2, "-2": 1, "-3": 0}}, "bader_charges": {"method": "Bader's partition of r²SCAN's density in our DFT code, on VASP's structures and spins, in units of e. They are usually much smaller than formal charges.", "by_the_cell's_charge": {"+1": {"guest": 1.6, "atom_that_it_replaces": 2.72, "nearest_neighbours": [{"element": "O", "count": 6, "mean_charge": -1.11, "in_the_perfect_crystal": -1.36}]}, "0": {"guest": 1.47, "atom_that_it_replaces": 2.72, "nearest_neighbours": [{"element": "O", "count": 6, "mean_charge": -1.17, "in_the_perfect_crystal": -1.36}]}, "−1": {"guest": 1.31, "atom_that_it_replaces": 2.72, "nearest_neighbours": [{"element": "O", "count": 6, "mean_charge": -1.23, "in_the_perfect_crystal": -1.36}]}, "−2": {"guest": 1.09, "atom_that_it_replaces": 2.72, "nearest_neighbours": [{"element": "O", "count": 6, "mean_charge": -1.28, "in_the_perfect_crystal": -1.36}]}, "−3": {"guest": 0.71, "atom_that_it_replaces": 2.72, "nearest_neighbours": [{"element": "O", "count": 6, "mean_charge": -1.3, "in_the_perfect_crystal": -1.36}]}}}, "second_code": {"method": "Our DFT code repeated the stable states in r²SCAN as single points on VASP's structures and spins, with its own PAW files and its own energies of the elements. It then searched each for a lower electronic state, with the spin free and the atoms held. The structures, the band edges, any change in a larger supercell and any hydrogen-like estimate are taken from the first calculation, so those aren't checked.", "levels_above_valence_band": {"(+1/0)": {"VASP_eV": 0.96, "dft_eV": 1.04, "difference_as_percent_of_the_gap": 1.5}, "(0/−1)": {"VASP_eV": 1.19, "dft_eV": 1.25, "difference_as_percent_of_the_gap": 1.1}, "(−1/−2)": {"VASP_eV": 2.02, "dft_eV": 2.06, "difference_as_percent_of_the_gap": 0.7}, "(−2/−3)": {"VASP_eV": 2.69, "dft_eV": 2.72, "difference_as_percent_of_the_gap": 0.5}}, "formation_energy_from_the_elements_in_mid_gap": {"VASP_eV": 10.73, "dft_eV": 10.78, "difference_as_percent": 0.4}, "search_by_charge": {"+1": "It found no state more than 0.05 eV lower.", "0": "It found no state more than 0.05 eV lower.", "−1": "It found no state more than 0.05 eV lower.", "−2": "It found no state more than 0.05 eV lower.", "−3": "It found no state more than 0.05 eV lower."}}, "g0w0": {"method": "Our DFT code ran G₀W₀ from r²SCAN, without spin–orbit coupling, on the host's own cell, with a k-mesh of 5×3×3, and on the defect's closed shells, with the supercell's 72 sites and one k-point. A closed shell's quasiparticle gives the level with the atoms held, and our own code corrects that for the cell's size, taking its charge as a point. VASP's energy of the relaxation that follows is added where an electron leaves, and subtracted where one arrives. A level that takes several electrons at once is the mean of its steps. These levels weren't converged in the cell's size or checked against measurements, and a d or f level can depend strongly on the functional from which G₀W₀ starts.", "host's_gap_eV": 5.73, "levels": {"(+1/0)": {"r²SCAN's_level_as_percent_of_HSE06's_gap": 18, "G₀W₀'s_level_above_its_valence_band_eV": 0.94, "as_percent_of_its_gap": 16, "steps": [{"from_charge": 1, "to_charge": 0, "G₀W₀'s_level_with_the_atoms_held_eV": 1.75, "r²SCAN's_relaxation_energy_eV": 0.82, "change_in_a_larger_supercell_eV": 0.01}]}, "(−2/−3)": {"r²SCAN's_level_as_percent_of_HSE06's_gap": 51, "G₀W₀'s_level_above_its_valence_band_eV": 2.86, "as_percent_of_its_gap": 50, "steps": [{"from_charge": -3, "to_charge": -2, "G₀W₀'s_level_with_the_atoms_held_eV": 2.03, "r²SCAN's_relaxation_energy_eV": 0.79, "change_in_a_larger_supercell_eV": 0.04}]}}}}, "HSE06": {"method": {"name": "HSE06 supercell at one k-point, with the atoms relaxed from where r²SCAN left them after a search in PBEsol, and corrected for its size, with r²SCAN's changes of energy in a larger supercell of 144 atoms", "program": "Our DFT code, after the semilocal runs in VASP 6.6.1, with our own scripts for the search, the relaxations and the size correction", "known_error": "As it's run here, against 33 measured levels of 4d and 5d metals on a site (21 in Si or Ge), this method was 0.12 eV off on average, or 10% of the gap (32% at worst), and mostly too high, where guessing mid-gap is 26% off. Any that it didn't find in the gap (6) count as at its edge. That passed our mark. The tests of the method as it's run here weren't blind: the calculation, and our rules for which values count, were refined after results on those cases had been seen, though nothing was fitted to them."}, "values": {"host_band_gap_eV": 5.36, "stable_charges": [1, 0, -1, -2, -3], "transition_levels": [{"charges": "+1/0", "above_valence_band_eV": 0.78, "below_conduction_band_eV": 4.58}, {"charges": "0/-1", "above_valence_band_eV": 0.99, "below_conduction_band_eV": 4.37}, {"charges": "-1/-2", "above_valence_band_eV": 1.77, "below_conduction_band_eV": 3.59}, {"charges": "-2/-3", "above_valence_band_eV": 2.59, "below_conduction_band_eV": 2.77}], "capture_of_a_carrier": {"charge_before": -2, "captures": "electron", "zero_phonon_line_eV": 2.77, "relaxation_energy_eV": 0.94, "mean_phonon_energy_meV": 74, "huang_rhys_factor": 12.8, "classical_barrier_to_nonradiative_capture_eV": 0.88, "emission_peak_if_radiative_eV": 1.83, "emission_width_at_300_K_eV": 0.66}}}, "DD-RSH-CAM": {"method": {"name": "DD-RSH-CAM supercell at one k-point, with the atoms relaxed from where r²SCAN left them after a search in PBEsol, and corrected for its size, with r²SCAN's changes of energy in a larger supercell of 144 atoms", "program": "Our DFT code, after the semilocal runs in VASP 6.6.1, with our own scripts for the search, the relaxations and the size correction", "known_error": "As it's run here, against 31 measured levels of 4d and 5d metals on a site (21 in Si or Ge), this method was 0.17 eV off on average, or 13% of the gap (32% at worst), and mostly too high, where guessing mid-gap is 25% off. Any that it didn't find in the gap (6) count as at its edge. That passed our mark. It gave no value for 2 more. The tests of the method as it's run here weren't blind: the calculation, and our rules for which values count, were refined after results on those cases had been seen, though nothing was fitted to them."}, "values": {"host_band_gap_eV": 6.52, "stable_charges": [1, 0, -1, -2, -3], "transition_levels": [{"charges": "+1/0", "above_valence_band_eV": 1.19, "below_conduction_band_eV": 5.33}, {"charges": "0/-1", "above_valence_band_eV": 1.27, "below_conduction_band_eV": 5.25}, {"charges": "-1/-2", "above_valence_band_eV": 2.26, "below_conduction_band_eV": 4.26}, {"charges": "-2/-3", "above_valence_band_eV": 3.17, "below_conduction_band_eV": 3.35}], "capture_of_a_carrier": {"charge_before": -2, "captures": "electron", "zero_phonon_line_eV": 3.35, "relaxation_energy_eV": 1.09, "mean_phonon_energy_meV": 75, "huang_rhys_factor": 14.5, "classical_barrier_to_nonradiative_capture_eV": 1.16, "emission_peak_if_radiative_eV": 2.25, "emission_width_at_300_K_eV": 0.71}}}}, "formation_energy_from_the_elements_in_mid_gap": {"about": "The guest comes from its element at 0 K, and any atom that it replaces returns to its own, so no compound limits their chemical potentials. The Fermi level is in the middle of HSE06's gap, and each method has its own lowest charge there. The elements have r²SCAN's structures and magnetic orders in each method, but for weak moments and moves worth under 0.05 eV, and any change that r²SCAN found in a larger supercell is added in each. Unless it's noted otherwise, the r²SCAN and rev-vdW-DF2 values are VASP's, shifted by our DFT code's difference from it on single points in r²SCAN. The HSE06 value comes from the same code and supercells as its levels, with no dispersion forces. The rev-vdW-DF2 value comes from single points in VASP on r²SCAN's structures and spins, at each charge within 0.5 eV of the lowest in r²SCAN. HSE06's and rev-vdW-DF2's formation energies haven't been checked against measurements. The charge in mid-gap is −2 in r²SCAN, −3 in HSE06, −3 in rev-vdW-DF2. HSE06's value rests on elemental Zr, and a hybrid is poorly suited to a metal with partly filled d bands.", "r²SCAN": {"program": "VASP, shifted towards our DFT code", "charge": -2, "energy_eV": 10.78}, "HSE06": {"program": "our DFT code", "charge": -3, "energy_eV": 10.89, "by_charge_with_fermi_level_at_valence_band_top_eV": {"+1": 12.81, "0": 13.59, "−1": 14.58, "−2": 16.34, "−3": 18.93}}, "rev-vdW-DF2": {"program": "VASP, shifted towards our DFT code", "charge": -3, "energy_eV": 10.3}, "agreement": {"on_the_sign": "they agree", "spread_eV": 0.59, "spread_as_percent_of_the_mean_size": 6}}, "explaining_quantities": {"about": "These are for the first supercell, and the charges that came out stable, except those whose energy is only an estimate. Each functional relaxes from the last one's structure, and stops once it's predicted to gain under 8 meV more (16 in r²SCAN, after its first step), so distances may be a few hundredths of an Å off its own minimum, or still the last one's. One k-point can split bonds that should be equal, by as much as 6% for a soft centre in a narrow gap, and so a splitting of that size doesn't show a real distortion. A guest's move off its site may be false too. Orbitals are Kohn–Sham ones at the supercell's one k-point, which misses the band edges, and count from that functional's own valence-band top with no correction for the cell's charge, so they aren't transition levels. The nearest atoms needn't all be bonded.", "host_band_edges_on_r²SCAN's_structure_with_the_mean_potentials_aligned": {"r²SCAN": {"valence_band_top_eV": 0.0, "conduction_band_bottom_eV": 4.17}, "HSE06": {"valence_band_top_eV": -0.7, "conduction_band_bottom_eV": 4.59}}, "host_static_permittivity_in_r²SCAN_principal_values": [27.3, 30.3, 32.2], "r²SCAN": {"moments_and_shares": "within VASP's atomic spheres", "nearest_atoms_of_the_replaced_atom_Å": {"O": [2.11, 2.11, 2.11, 2.11, 2.11, 2.11]}, "by_charge": {"+1": {"no_atom_moved_in_this_functional": true, "nearest_atoms_Å": {"O": [2.03, 2.04, 2.04, 2.04, 2.05, 2.05]}, "guest_off_its_site_Å": 0.0, "largest_move_of_a_host_atom_Å": 0.08, "the_cell's_moment_μB": 0, "highest_filled_orbital": {"eV": -0.12, "percent_on_the_guest": 0}, "lowest_empty_orbital": {"eV": 0.51, "percent_on_the_guest": 35}}, "0": {"no_atom_moved_in_this_functional": true, "nearest_atoms_Å": {"O": [2.07, 2.07, 2.07, 2.07, 2.16, 2.16]}, "guest_off_its_site_Å": 0.0, "largest_move_of_a_host_atom_Å": 0.05, "the_cell's_moment_μB": 1, "moment_on_the_guest_μB": 0.36, "highest_filled_orbital": {"eV": 0.09, "percent_on_the_guest": 34}, "lowest_empty_orbital": {"eV": 0.68, "percent_on_the_guest": 37}}, "-1": {"no_atom_moved_in_this_functional": true, "nearest_atoms_Å": {"O": [2.14, 2.14, 2.19, 2.19, 2.2, 2.2]}, "guest_off_its_site_Å": 0.0, "largest_move_of_a_host_atom_Å": 0.09, "the_cell's_moment_μB": 2, "moment_on_the_guest_μB": 0.78, "highest_filled_orbital": {"eV": 0.2, "percent_on_the_guest": 33}, "lowest_empty_orbital": {"eV": 1.29, "percent_on_the_guest": 46}}, "-2": {"no_atom_moved_in_this_functional": true, "nearest_atoms_Å": {"O": [2.13, 2.13, 2.32, 2.32, 2.34, 2.34]}, "guest_off_its_site_Å": 0.0, "largest_move_of_a_host_atom_Å": 0.24, "the_cell's_moment_μB": 1, "moment_on_the_guest_μB": 0.52, "highest_filled_orbital": {"eV": 1.02, "percent_on_the_guest": 48}, "lowest_empty_orbital": {"eV": 1.54, "percent_on_the_guest": 56}}, "-3": {"no_atom_moved_in_this_functional": true, "nearest_atoms_Å": {"O": [2.23, 2.24, 2.39, 2.39, 2.41, 2.41]}, "guest_off_its_site_Å": 0.02, "largest_move_of_a_host_atom_Å": 0.3, "the_cell's_moment_μB": 0, "highest_filled_orbital": {"eV": 2.03, "percent_on_the_guest": 69}, "lowest_empty_orbital": {"eV": 4.31, "percent_on_the_guest": 0}}}}, "HSE06": {"moments_and_shares": "Hirshfeld's and Voronoi's, in our DFT code", "nearest_atoms_of_the_replaced_atom_Å": {"O": [2.1, 2.1, 2.1, 2.1, 2.11, 2.11]}, "by_charge": {"+1": {"guest_off_its_site_Å": 0.0, "largest_move_of_a_host_atom_Å": 0.1, "the_cell's_moment_μB": 0, "highest_filled_orbital": {"eV": -0.14, "percent_on_the_guest": 0}, "lowest_empty_orbital": {"eV": 1.71, "percent_on_the_guest": 32}}, "0": {"nearest_atoms_Å": {"O": [2.04, 2.05, 2.05, 2.05, 2.16, 2.16]}, "guest_off_its_site_Å": 0.0, "largest_move_of_a_host_atom_Å": 0.05, "the_cell's_moment_μB": 1, "moment_on_the_guest_μB": 0.37, "highest_filled_orbital": {"eV": 0.08, "percent_on_the_guest": 26}, "lowest_empty_orbital": {"eV": 1.9, "percent_on_the_guest": 35}}, "-1": {"no_atom_moved_in_this_functional": true, "nearest_atoms_Å": {"O": [2.14, 2.13, 2.19, 2.19, 2.19, 2.19]}, "guest_off_its_site_Å": 0.0, "largest_move_of_a_host_atom_Å": 0.09, "the_cell's_moment_μB": 2, "moment_on_the_guest_μB": 0.84, "highest_filled_orbital": {"eV": 0.09, "percent_on_the_guest": 24}, "lowest_empty_orbital": {"eV": 2.43, "percent_on_the_guest": 42}}, "-2": {"nearest_atoms_Å": {"O": [2.13, 2.13, 2.31, 2.31, 2.34, 2.34]}, "guest_off_its_site_Å": 0.0, "largest_move_of_a_host_atom_Å": 0.24, "the_cell's_moment_μB": 1, "moment_on_the_guest_μB": 0.57, "highest_filled_orbital": {"eV": 0.81, "percent_on_the_guest": 33}, "lowest_empty_orbital": {"eV": 2.75, "percent_on_the_guest": 55}}, "-3": {"nearest_atoms_Å": {"O": [2.26, 2.26, 2.4, 2.4, 2.42, 2.42]}, "guest_off_its_site_Å": 0.01, "largest_move_of_a_host_atom_Å": 0.32, "the_cell's_moment_μB": 0, "highest_filled_orbital": {"eV": 1.76, "percent_on_the_guest": 61}, "lowest_empty_orbital": {"eV": 5.5, "percent_on_the_guest": 0}}}}, "DD-RSH-CAM": {"moments_and_shares": "Hirshfeld's and Voronoi's, in our DFT code", "nearest_atoms_of_the_replaced_atom_Å": {"O": [2.09, 2.09, 2.09, 2.09, 2.11, 2.11]}, "by_charge": {"+1": {"nearest_atoms_Å": {"O": [2.0, 2.0, 2.0, 2.0, 2.0, 2.0]}, "guest_off_its_site_Å": 0.0, "largest_move_of_a_host_atom_Å": 0.11, "the_cell's_moment_μB": 0, "highest_filled_orbital": {"eV": -0.15, "percent_on_the_guest": 0}, "lowest_empty_orbital": {"eV": 2.87, "percent_on_the_guest": 32}}, "0": {"nearest_atoms_Å": {"O": [2.04, 2.04, 2.04, 2.04, 2.16, 2.16]}, "guest_off_its_site_Å": 0.0, "largest_move_of_a_host_atom_Å": 0.06, "the_cell's_moment_μB": 1, "moment_on_the_guest_μB": 0.37, "highest_filled_orbital": {"eV": -0.11, "percent_on_the_guest": 0}, "lowest_empty_orbital": {"eV": 2.96, "percent_on_the_guest": 35}}, "-1": {"no_atom_moved_in_this_functional": true, "nearest_atoms_Å": {"O": [2.14, 2.14, 2.18, 2.18, 2.19, 2.19]}, "guest_off_its_site_Å": 0.0, "largest_move_of_a_host_atom_Å": 0.09, "the_cell's_moment_μB": 2, "moment_on_the_guest_μB": 0.87, "highest_filled_orbital": {"eV": -0.11, "percent_on_the_guest": 0}, "lowest_empty_orbital": {"eV": 3.69, "percent_on_the_guest": 40}}, "-2": {"nearest_atoms_Å": {"O": [2.14, 2.14, 2.31, 2.31, 2.34, 2.34]}, "guest_off_its_site_Å": 0.0, "largest_move_of_a_host_atom_Å": 0.25, "the_cell's_moment_μB": 1, "moment_on_the_guest_μB": 0.63, "highest_filled_orbital": {"eV": 0.71, "percent_on_the_guest": 26}, "lowest_empty_orbital": {"eV": 4.22, "percent_on_the_guest": 59}}, "-3": {"nearest_atoms_Å": {"O": [2.28, 2.29, 2.42, 2.42, 2.43, 2.43]}, "guest_off_its_site_Å": 0.01, "largest_move_of_a_host_atom_Å": 0.33, "the_cell's_moment_μB": 0, "highest_filled_orbital": {"eV": 1.45, "percent_on_the_guest": 56}, "lowest_empty_orbital": {"eV": 6.66, "percent_on_the_guest": 0}}}}}, "structure": {"host": {"relaxed_in": "r²SCAN", "relaxed_by": "our DFT code", "cell": {"a": 6.855, "b": 6.871, "c": 3.238}, "sites": [["Hf", "2a", 0, 0, 0], ["Zr", "2c", 0.5, 0, 0.5], ["O", "4g", 0.3043, 0, 0], ["O", "4j", 0, 0.1935, 0.5]], "starting_structure": "a calculated one from the Materials Project"}, "defect_in_r²SCAN": {"supercell_vectors_Å": [[6.855, -6.871, 0.0], [-6.855, -6.871, 0.0], [0.0, 0.0, -9.715]], "the_16_nearest_atoms_from_the_guest_by_charge_Å": {"+1": [["O", 0.0, 2.03, 0.0], ["O", 0.0, -2.04, 0.0], ["O", -1.32, 0.0, -1.56], ["O", 1.32, 0.0, 1.56], ["O", -1.32, 0.0, 1.57], ["O", 1.32, 0.0, -1.57], ["Zr", 0.0, 0.0, -3.24], ["Zr", 0.0, 0.0, 3.24], ["O", -3.44, -1.32, 0.0], ["O", 3.44, 1.32, 0.0], ["O", -3.44, 1.32, 0.0], ["O", 3.44, -1.32, 0.0], ["Hf", 0.0, -3.42, -1.64], ["Hf", 0.0, 3.42, 1.64], ["Hf", 0.0, 3.42, -1.64], ["Hf", -3.44, 0.0, -1.6]], "0": [["O", 1.33, 0.0, -1.58], ["O", -1.33, 0.0, 1.58], ["O", -1.33, 0.0, -1.59], ["O", 1.33, 0.0, 1.59], ["O", 0.0, -2.16, 0.0], ["O", 0.0, 2.16, 0.0], ["Zr", 0.0, 0.0, -3.22], ["Zr", 0.0, 0.0, 3.22], ["O", -3.43, 1.32, 0.0], ["O", 3.43, 1.32, 0.0], ["O", 3.43, -1.32, 0.0], ["O", -3.43, -1.32, 0.0], ["Hf", 3.43, 0.0, -1.6], ["Hf", 0.0, 3.43, 1.62], ["Hf", -3.43, 0.0, -1.61], ["Hf", 0.0, -3.43, -1.62]], "-1": [["O", 0.0, -2.14, 0.0], ["O", 0.0, 2.14, 0.0], ["O", -1.39, 0.0, 1.69], ["O", 1.39, 0.0, -1.69], ["O", -1.4, 0.0, -1.7], ["O", 1.4, 0.0, 1.7], ["Zr", 0.0, 0.0, -3.21], ["Zr", 0.0, 0.0, 3.21], ["O", 3.44, 1.33, 0.0], ["O", 3.44, -1.33, 0.0], ["O", -3.44, -1.33, 0.0], ["O", -3.44, 1.33, 0.0], ["Hf", 0.0, 3.41, 1.61], ["Hf", 0.0, -3.41, -1.61], ["Hf", 0.0, 3.41, -1.61], ["Hf", 0.0, -3.41, 1.61]], "-2": [["O", 0.0, 2.13, 0.0], ["O", 0.0, -2.13, 0.0], ["O", -1.46, 0.0, 1.81], ["O", 1.46, 0.0, -1.81], ["O", -1.47, 0.0, -1.82], ["O", 1.47, 0.0, 1.82], ["Zr", 0.0, 0.0, -3.2], ["Zr", 0.0, 0.0, 3.2], ["O", -3.45, -1.33, 0.0], ["O", -3.45, 1.33, 0.0], ["O", 3.45, 1.33, 0.0], ["O", 3.45, -1.33, 0.0], ["Hf", 0.0, 3.4, 1.61], ["Hf", 0.0, -3.4, -1.61], ["Hf", 0.0, 3.4, -1.61], ["Hf", 0.0, -3.4, 1.61]], "-3": [["O", 0.02, -2.23, 0.0], ["O", 0.02, 2.24, 0.0], ["O", -1.48, 0.01, 1.87], ["O", -1.48, 0.0, -1.87], ["O", 1.52, 0.0, 1.86], ["O", 1.52, 0.0, -1.87], ["Zr", 0.02, 0.0, 3.19], ["Zr", 0.02, 0.0, -3.19], ["O", -3.43, -1.33, 0.0], ["O", -3.44, 1.33, 0.0], ["O", 3.47, -1.33, 0.0], ["O", 3.47, 1.33, 0.0], ["Hf", 0.02, 3.41, 1.59], ["Hf", 0.02, -3.41, -1.6], ["Hf", 0.02, -3.41, 1.59], ["Hf", 0.02, 3.41, -1.6]]}}}, "notes": {"on all the methods": ["Charges from +1 to −3 were calculated, in a supercell of 72 atoms whose images lie 9.7 Å apart. There, at one mean-value k-point, away from Γ, VASP relaxed 70 defect structures with PBEsol, and then, with r²SCAN, the best at each charge that the defect held. A relaxation stops, often at its first step in the second functional, once it is predicted to gain under 4 meV more in the first or 8 meV in the second (16 after its first step), and that gain is counted. One that runs out of steps may have up to 50 meV left. The size correction (after Kumagai and Oba) uses a static permittivity of 27 to 32 by axis. Of the structures in PBEsol, 36 began from random distortions, at charges of +1, 0, −1, −2 and −3. Where PBEsol left other forms near the best there, the lowest few were relaxed in r²SCAN too. Last, at +1, twelve in PBEsol began with two of the host's O atoms joined. That stage found no clearly lower state that is counted. Since the first supercell's size can decide between close structures, one more of them, at a charge of −3, was relaxed in r²SCAN in a larger one too. No clearly lower state came of that.", "Only the nearest neighbours are listed, so longer bonds may be left out.", "Every value leaves out spin–orbit coupling, which in r²SCAN hardly changes the host's gap.", "The host was relaxed with its symmetry kept. On a coarser k-mesh that both codes took, VASP's gap with the supercell's PAW files differs from our DFT code's in HSE06 by −0.014 eV (−0.3%), and in DD-RSH-CAM by −0.007 eV (−0.1%).", "DD-RSH-CAM's share of exact exchange comes from the electronic permittivity in r²SCAN, and wasn't made self-consistent. Fitted to the screening in the random-phase approximation on r²SCAN's bands, its inverse range is 1.44 Å⁻¹.", "The search can still miss a lower structure. In 91 settled defects of a random sample, twelve further random starting structures at each charge that they held lowered the least energy at some Fermi level by over 0.1 eV in 11, in r²SCAN's first supercell. The median of those falls was 0.4 eV (17% of the gap), and the largest 1.9 eV. Counting unstable charges too, 27 of 424 states fell by over 0.1 eV. This record's values include no such further random structures.", "To scale any error here, 0.1 eV is 1.9% of this crystal's gap in HSE06. The tests and other runs of ours that the methods' notes cite mostly used earlier builds of the programs."], "on r²SCAN": ["Aligned by the mean electrostatic potential, HSE06's valence-band top lies 0.70 eV below r²SCAN's, and its conduction-band bottom 0.42 eV above r²SCAN's, whose gap is 4.17 eV with the supercell's settings. Unless it is said below, a deep level stays put while those edges move, so its depth changes by that edge's shift.", "With r²SCAN, VASP also relaxed the states that are stable or nearly so in a larger supercell, of 144 atoms whose images lie 13.7 Å apart, and corrected them likewise. That changed their energies by −0.06 eV at +1, −0.05 eV at 0, −0.03 eV at −1, +0.01 eV at −2 and +0.05 eV at −3. The results include those changes, while the structures and the relaxation that follows a capture are the first cell's. Any other charge takes the change of the nearest one that was repeated. Counting from the valence-band top, the first cell alone gave (+1/0) at 0.95 eV; (0/−1) at 1.16 eV; (−1/−2) at 1.99 eV; (−2/−3) at 2.65 eV.", "At a charge of −3, it has 6 O at 2.23 to 2.41 Å, where Zr had 6 O at 2.10 Å. At a charge of −2, with one unpaired electron and 54% of the atoms' spin on one Ag, it has 6 O at 2.13 to 2.34 Å, where Zr had 6 O at 2.10 Å. At a charge of −1, with two unpaired electrons and 41% of the atoms' spin on one Ag, it has 6 O at 2.14 to 2.20 Å, where Zr had 6 O at 2.10 Å. At a charge of 0, with one unpaired electron and 76% of the atoms' spin on one Ag and two O, it has 6 O at 2.07 to 2.16 Å, where Zr had 6 O at 2.10 Å. At a charge of +1, it has 6 O at 2.04 Å, where Zr had 6 O at 2.10 Å.", "These energies put the crystal 53 meV per atom above its competing phases of other formulas, so it is taken as level with them, which narrows the chemical potentials' range or fixes them.", "The atoms then move, by 1.1 amu^½ Å in mass-weighted distance, and give 0.79 eV to phonons, so the emission peaks at 1.90 eV. Of that relaxation, 0.37 eV is the correction for the cell's size, mostly for the ions' polarisation beyond it. The motion and its forces are only those within the cell. By the forces that set off that motion, the phonons' mean energy is 71 meV, and so the Huang–Rhys factor is 11. That makes the band 0.56 eV wide at half its height in the cold, and 0.60 eV at 300 K. The two states' parabolas cross 1.1 eV up, which is the classical barrier to capture without light. Any error in HSE06's gap passes into these energies. Stiff modes rule the phonons' mean energy, so the Huang–Rhys factor is a lower bound. This isn't the light of a transition within Ag's own d or f shells, which wasn't calculated. The hole is taken from its band's edge, though by this method it first traps itself in this crystal, by 0.34 eV, which would lower the zero-phonon line by as much. In our tests of an earlier version of this method in GaN, emission peaks were 0.15 to 0.9 eV too low, or 4 to 26% of its gap.", "Where Ag has a partly filled d or f shell, its levels are less sure, since r²SCAN misplaces such a shell.", "O₂ is taken as no richer than at 1000 K and 1 bar, and all else is at 0 K. With the Fermi level less than 2.06 eV below the conduction-band bottom its energy is below zero, so it would form until it had pushed the Fermi level back. No growth is in equilibrium with so unstable a crystal. ", "The charge 0 is stable by only 0.12 eV, which is within this method's error, so it may not be stable at all. HSE06 often makes so wide a gap too narrow, by a few tenths of an eV or, in the widest, by over 2 eV, so levels may lie further from one edge or both than is given, and one just inside the true gap may be missed. The edges' error also passes into the formation energies of charged states, and of those with a shallow or localised carrier.", "The chemical potentials rest on energies at 0 K in r²SCAN, by our DFT code, of the elements, the host and any competing phases, each relaxed within its symmetry and searched for lower magnetic states in small cells. Those phases were picked from lists of known and predicted crystals by earlier calculations and learned potentials' estimates, so one may have been missed. Unmeasured cells that seem to be only the host with a little of the guest weren't counted."], "on HSE06": ["Our DFT code then relaxed the perfect cell and five of the defect's structures in HSE06, on the same lattice. The perfect cell's atoms moved by up to 0.01 Å, which gained 0.09 eV, and the defect's structures were given the same moves beforehand. The valence-band top and the gap of 5.36 eV are HSE06's by our DFT code for the crystal's own cell, whose atoms were relaxed likewise, but on a k-mesh and with its symmetry kept. That widened the gap by 0.06 eV.", "At each structure's end our DFT code searched for a lower electronic state, with the net spin free. The atoms were held in that search, so it can miss a state that is lower only once they have moved. For the states that count it found none more than 0.03 eV lower.", "With r²SCAN, VASP also relaxed the states that are stable or nearly so in a larger supercell, of 144 atoms whose images lie 13.7 Å apart, and corrected them likewise. That changed their energies by −0.06 eV at +1, −0.05 eV at 0, −0.03 eV at −1, +0.01 eV at −2 and +0.05 eV at −3. HSE06 wasn't run in that cell, and its energies at those charges are given the same changes. Any other charge takes the change of the nearest one that was repeated.", "As the Fermi level rises through the gap, the defect's charge goes from +1 to 0, then −1, then −2, then −3. (+1/0) lies 0.78 eV above the valence-band top and 4.58 eV below the conduction-band bottom. (0/−1) lies 0.99 eV above the valence-band top and 4.37 eV below the conduction-band bottom. (−1/−2) lies 1.77 eV above the valence-band top and 3.59 eV below the conduction-band bottom. (−2/−3) lies 2.59 eV above the valence-band top and 2.77 eV below the conduction-band bottom.", "At a charge of −3, it has 6 O at 2.26 to 2.42 Å, where Zr had 6 O at 2.10 Å. At a charge of −2, with one unpaired electron and 57% of the atoms' spin on one Ag, it has 6 O at 2.13 to 2.34 Å, where Zr had 6 O at 2.10 Å. At a charge of −1, with two unpaired electrons and 42% of the atoms' spin on one Ag, it has 6 O at 2.13 to 2.19 Å, where Zr had 6 O at 2.10 Å. At a charge of 0, with one unpaired electron and 75% of the atoms' spin on one Ag and two O, it has 6 O at 2.04 to 2.16 Å, where Zr had 6 O at 2.10 Å.", "The defect's own relaxation in HSE06 gained 0.03 eV at +1, 0.01 eV at 0, 0.00 eV at −1, 0.01 eV at −2 and 0.03 eV at −3.", "At a charge of −2 the defect can capture an electron from the conduction-band bottom, which frees 2.77 eV. The atoms then move, by 1.4 amu^½ Å in mass-weighted distance, and give 0.94 eV to phonons, so the emission peaks at 1.83 eV. Of that relaxation, 0.35 eV is the correction for the cell's size, mostly for the ions' polarisation beyond it. The motion and its forces are only those within the cell. By the forces that set off that motion, the phonons' mean energy is 74 meV, and so the Huang–Rhys factor is 13. That makes the band 0.62 eV wide at half its height in the cold, and 0.66 eV at 300 K. The two states' parabolas cross 0.88 eV up, which is the classical barrier to capture without light. Any error in HSE06's gap passes into these energies. Stiff modes rule the phonons' mean energy, so the Huang–Rhys factor is a lower bound. This isn't the light of a transition within Ag's own d or f shells, which wasn't calculated. This hybrid's light, as it's calculated here, wasn't checked against measurement.", "Where Ag has a partly filled d or f shell, its levels are less sure, since its starting structures and spins come from semilocal functionals, and a hybrid too can misplace such a shell.", "The charge 0 is stable by only 0.10 eV, which is within this method's error, so it may not be stable at all. HSE06 often makes so wide a gap too narrow, by a few tenths of an eV or, in the widest, by over 2 eV, so levels may lie further from one edge or both than is given, and one just inside the true gap may be missed."], "on DD-RSH-CAM": ["Our DFT code then relaxed the perfect cell and five of the defect's structures in DD-RSH-CAM, on the same lattice. The perfect cell's atoms moved by up to 0.02 Å, which gained 0.13 eV, and the defect's structures were given the same moves beforehand. The valence-band top and the gap of 6.52 eV are DD-RSH-CAM's by our DFT code for the crystal's own cell, whose atoms were relaxed likewise, but on a k-mesh and with its symmetry kept. That widened the gap by 0.09 eV. DD-RSH-CAM's share of exact exchange falls from 100% at short range to 22% at long range, which is the inverse of the crystal's electronic permittivity, and is half way between at 0.3 Å. Where a band edge is made of d levels whose shell isn't full, DD-RSH-CAM's gap can be far too wide: by 1 to 3 eV in the monoxides from MnO to NiO (Liu et al., 2020, J. Phys.: Condens. Matter 32, 015502). In our tests it is 0.7 eV too wide in TiO₂, whose shell is empty, and in LiCoO₂, whose cobalt has no moment, it is 6.5 eV where HSE06 gives 4.2.", "At each structure's end our DFT code searched for a lower electronic state, with the net spin free. The atoms were held in that search, so it can miss a state that is lower only once they have moved. For the states that count it found none more than 0.03 eV lower.", "With r²SCAN, VASP also relaxed the states that are stable or nearly so in a larger supercell, of 144 atoms whose images lie 13.7 Å apart, and corrected them likewise. That changed their energies by −0.06 eV at +1, −0.05 eV at 0, −0.03 eV at −1, +0.01 eV at −2 and +0.05 eV at −3. DD-RSH-CAM wasn't run in that cell, and its energies at those charges are given the same changes. Any other charge takes the change of the nearest one that was repeated.", "As the Fermi level rises through the gap, the defect's charge goes from +1 to 0, then −1, then −2, then −3. (+1/0) lies 1.19 eV above the valence-band top and 5.33 eV below the conduction-band bottom. (0/−1) lies 1.27 eV above the valence-band top and 5.25 eV below the conduction-band bottom. (−1/−2) lies 2.26 eV above the valence-band top and 4.26 eV below the conduction-band bottom. (−2/−3) lies 3.17 eV above the valence-band top and 3.35 eV below the conduction-band bottom.", "That puts (+1/0) 4.34 eV, (0/−1) 4.11 eV, (−1/−2) 3.28 eV and (−2/−3) 2.60 eV below HSE06's conduction-band bottom.", "At a charge of −3, it has 6 O at 2.28 to 2.43 Å, where Zr had 6 O at 2.09 Å. At a charge of −2, with one unpaired electron and 62% of the atoms' spin on one Ag, it has 6 O at 2.14 to 2.34 Å, where Zr had 6 O at 2.09 Å. At a charge of −1, with two unpaired electrons and 42% of the atoms' spin on one Ag, it has 6 O at 2.14 to 2.19 Å, where Zr had 6 O at 2.09 Å. At a charge of 0, with one unpaired electron and 80% of the atoms' spin on one Ag and two O, it has 6 O at 2.04 to 2.16 Å, where Zr had 6 O at 2.09 Å. At a charge of +1, it has 6 O at 2.00 Å, where Zr had 6 O at 2.09 Å.", "The defect's own relaxation in DD-RSH-CAM gained 0.06 eV at +1, 0.02 eV at 0, 0.00 eV at −1, 0.01 eV at −2 and 0.07 eV at −3.", "At a charge of −2 the defect can capture an electron from the conduction-band bottom, which frees 3.35 eV. The atoms then move, by 1.6 amu^½ Å in mass-weighted distance, and give 1.09 eV to phonons, so the emission peaks at 2.25 eV. Of that relaxation, 0.36 eV is the correction for the cell's size, mostly for the ions' polarisation beyond it. The motion and its forces are only those within the cell. By the forces that set off that motion, the phonons' mean energy is 75 meV, and so the Huang–Rhys factor is 15. That makes the band 0.68 eV wide at half its height in the cold, and 0.71 eV at 300 K. The two states' parabolas cross 1.2 eV up, which is the classical barrier to capture without light. Any error in DD-RSH-CAM's gap passes into these energies. Stiff modes rule the phonons' mean energy, so the Huang–Rhys factor is a lower bound. This isn't the light of a transition within Ag's own d or f shells, which wasn't calculated. This hybrid's light, as it's calculated here, wasn't checked against measurement.", "Where Ag has a partly filled d or f shell, its levels are less sure, since its starting structures and spins come from semilocal functionals, and a hybrid too can misplace such a shell.", "The charge 0 is stable by only 0.04 eV, which is within this method's error, so it may not be stable at all."]}, "run_times": ["HSE06 single point, with a search for lower states, in our DFT code, 2 runs (72 atoms): 218 to 493 s each on 8 vCPUs (AMD EPYC).", "HSE06 relaxation, with a search for lower states, in our DFT code, 6 runs (72 atoms): 308 to 3,689 s each on 8 vCPUs (AMD EPYC, Intel Xeon).", "HSE06 band edges of the host in our DFT code (6 atoms): 9 s on 16 vCPUs (AMD EPYC).", "HSE06 relaxation of the host's own cell in our DFT code (6 atoms): 38 s on 8 vCPUs (Intel Xeon).", "HSE06 band edges of the host in our DFT code (6 atoms): 15 s on 8 vCPUs (AMD EPYC).", "DD-RSH-CAM single point, with a search for lower states, in our DFT code, 2 runs (72 atoms): 435 to 762 s each on 8 vCPUs (AMD EPYC, Intel Xeon).", "DD-RSH-CAM relaxation, with a search for lower states, in our DFT code, 6 runs (72 atoms): 475 to 9,091 s each on 8 vCPUs (AMD EPYC, Intel Xeon).", "DD-RSH-CAM band edges of the host in our DFT code (6 atoms): 15 s on 16 vCPUs (AMD EPYC).", "DD-RSH-CAM relaxation of the host's own cell in our DFT code (6 atoms): 37 s on 8 vCPUs (AMD EPYC).", "DD-RSH-CAM band edges of the host in our DFT code (6 atoms): 45 s on 8 vCPUs (Intel Xeon).", "HSE06 single point of a reference in our DFT code, 2 runs (1 to 2 atoms): 16 to 41 s each on 8 vCPUs (AMD EPYC).", "r²SCAN single point, with a search for lower states, in our DFT code, 6 runs (72 atoms): 51 to 387 s each on 8 vCPUs (AMD EPYC, Intel Xeon).", "r²SCAN single point of a reference in our DFT code, 2 runs (1 to 2 atoms): 4 to 8 s each on 8 vCPUs (AMD EPYC).", "G₀W₀ of the host in our DFT code (6 atoms): 7 s on 16 vCPUs (AMD EPYC).", "G₀W₀ of a doped supercell in our DFT code, 2 runs (72 atoms): 69 to 100 s each on 16 vCPUs (AMD EPYC, Intel Xeon)."]}